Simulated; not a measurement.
{"material": "amorphous SiO₂/largely crystalline HfO₂ with an oxide layer of 75% Ba and 25% Tb", "family": "dipole layers between amorphous silica and largely crystalline hafnia", "design": {"dopant": "Tb", "codopant": "Ba", "share": 75}, "added_cations_1e14_per_cm2": {"Ba": 5.44, "Tb": 1.81}, "method": "Learned potentials made this structure. NEP89 quenched the two films, and PET-MAD relaxed them, and then, with every mass set to 25 u, melted the middle of the stack at 5000 K, held it at 3200 K for 4.5 ps, cooled it to 1400 K in 9 ps and then to 100 K, and relaxed it. r²SCAN in our DFT code at 500 eV (PAW, Γ point, dipole correction) then relaxed it for up to 12 steps, towards 0.12 eV/Å. Atoms tagged 0 stayed where the potentials put them, and those tagged 2 moved as one body. The undoped stacks' and crystalline oxides' values were calculated beforehand in our DFT code, with the same PAW files. A threshold shift is the vacuum step of a blank, which is the same stack with a layer of HfO₂, less this stack's. The learned potential is poor for open 4f shells, so it melted Y in place of Tb, and only the DFT relaxation tells the two apart. There Tb is trivalent, with its 4f electrons held in the core, so their levels are left out of the gap.", "check_against_measurements": "This method missed its check: for six elements, differences between mean shifts were 0.32 V off, where 0.25 was allowed and predicting no change gives 0.44. That supports a large change's direction, and not its size. The other quantities are unchecked. No measured shift was compared for Ba. No measured shift was compared for Tb.", "limits": "There is no silicon channel, gate metal or fixed charge, and the layer was put at the interface by hand. The potentials have no explicit long-range electrostatics. PET-MAD's energies favour large dipoles more than r²SCAN's do, so it probably exaggerates differences between layers. The slab's free faces can set its gap. The melt's height is fixed by an assumed volume for each oxide, which the added thickness mostly repeats.", "note": "This is one small glass. Its step scatters from glass to glass by 0.6 to 1.2 V, depending on the layer, so only the mean of many is a prediction. A state's shares are as our DFT code divides it among the atoms, and another division would give other shares.", "caution": "Some of these results are doubtful; see the notes after them.", "zero_of_the_shifts": "The blank only adds HfO₂ to HfO₂, which should shift nothing, yet its vacuum step lies 0.26 ± 0.05 V from that of the stack with no layer, for an unknown cause. So the zero of these shifts is unsure by about that much, and those from the blank were mostly more negative than the measured ones.", "threshold_shift_of_all_cells_V": {"mean": -1.059, "standard_error": 0.084, "cells": 127, "mean_from_the_stack_with_no_layer": -0.798}, "r2SCAN": {"vacuum_step_hafnia_less_silica_eV": -1.367, "slab_gap_eV": 3.368, "highest_filled_state_shares": {"O": 0.93, "Si": 0.01, "Hf": 0.01, "Ba": 0.05, "Tb": 0.01}, "lowest_empty_state_shares": {"O": 0.42, "Si": 0.0, "Hf": 0.57, "Ba": 0.01, "Tb": 0.0}, "threshold_shift_V": -0.134, "largest_force_left_eV_per_angstrom": 0.095, "dopants": {"Ba": {"effective_coordination_number": 5.57, "oxygen_bond_angstrom": 2.701, "share_of_its_oxygens_on_Si": 0.66, "share_of_its_oxygens_on_Hf": 0.34}, "Tb": {"effective_coordination_number": 4.32, "oxygen_bond_angstrom": 2.197, "share_of_its_oxygens_on_Si": 0.5, "share_of_its_oxygens_on_Hf": 0.3}}, "Si_O_Si_bridges": 42, "oxygens_on_one_Si": 12, "O_O_bonds": 0}, "structure_from_the_learned_potentials": {"cell_angstrom": [10.5, 10.5, 30.0], "elements": "O Si O O O O Si O O O Si O O O Si O O Si O Si O Si O O O Si O Si Si O Si Si O O O O Si O O O O O Si O O O O O Si Si Si Si O O O O O O O O Si O O Si Si Si O O Si O Si O O Hf O Hf Hf Hf Hf O Hf O Hf Hf O O Hf O Hf O Hf O Hf O O Hf O O O Hf O Hf O O O O O O O O O O Hf O O O O O O O O O O O Hf Hf Hf O Hf O O Hf O O O O Hf O Hf O Hf O O O O O Ba Tb Ba Ba O Tb O Ba O O O Ba O O Ba", "tags": "01010000100110100100010101110100001000111101111011010101101111101001001111221122122112121211222211111221222112212122211112221221111212111222212111111111111111111", "positions_angstrom": [[2.121, 7.28, 5.4], [6.802, 9.426, 9.819], [10.264, 1.556, 8.135], [6.104, 3.467, 18.735], [2.691, 8.242, 7.89], [8.355, 8.876, 6.955], [4.831, 10.38, 6.284], [0.05, 10.174, 6.175], [5.477, 2.457, 12.877], [6.27, 8.581, 8.523], [0.687, 0.964, 6.912], [3.963, 0.321, 12.644], [1.31, 2.669, 10.184], [10.127, 7.461, 5.771], [9.336, 2.33, 15.961], [0.096, 8.623, 8.187], [5.405, 4.219, 6.55], [4.989, 5.653, 10.327], [1.073, 3.748, 7.74], [0.381, 2.865, 8.894], [3.674, 9.359, 5.706], [8.936, 4.172, 10.868], [3.021, 3.514, 5.877], [7.861, 8.327, 10.537], [0.8, 4.905, 5.416], [8.8, 8.222, 13.886], [7.666, 7.4, 12.934], [6.278, 3.657, 12.119], [0.868, 6.426, 5.984], [5.147, 4.203, 11.04], [1.425, 3.586, 6.165], [3.498, 0.993, 8.507], [4.831, 1.484, 5.81], [4.603, 10.494, 7.876], [7.67, 0.201, 9.599], [6.742, 6.724, 6.793], [9.913, 8.779, 6.725], [4.023, 2.496, 8.109], [3.402, 0.632, 10.073], [3.521, 6.255, 10.575], [3.702, 1.648, 14.899], [8.498, 5.752, 10.9], [6.857, 8.356, 7.037], [2.022, 6.756, 12.68], [2.035, 0.593, 18.25], [9.53, 3.67, 9.437], [5.991, 6.665, 11.068], [1.055, 6.288, 7.603], [2.455, 7.29, 11.268], [7.539, 6.98, 11.372], [1.317, 7.613, 8.493], [7.365, 0.28, 15.175], [0.813, 2.128, 5.762], [3.019, 8.838, 11.346], [2.126, 0.716, 7.654], [6.525, 4.808, 13.19], [0.249, 1.374, 12.147], [6.137, 9.443, 6.041], [5.936, 0.386, 14.399], [1.292, 7.432, 10.088], [4.029, 10.096, 11.182], [10.159, 3.979, 11.921], [2.0, 3.343, 12.792], [5.452, 5.758, 7.164], [4.748, 1.286, 13.737], [3.242, 7.932, 6.372], [4.287, 6.706, 6.557], [5.506, 9.627, 10.804], [4.372, 2.923, 6.566], [5.309, 5.519, 8.77], [0.876, 2.804, 11.827], [6.985, 0.189, 16.743], [3.861, 2.094, 20.526], [7.672, 4.02, 17.574], [2.565, 3.429, 22.579], [4.315, 4.844, 23.064], [2.633, 3.911, 20.321], [9.702, 3.209, 20.455], [4.315, 10.091, 23.078], [6.069, 5.956, 22.784], [7.055, 6.357, 19.982], [9.564, 3.426, 22.583], [0.815, 4.841, 23.064], [2.964, 7.723, 20.511], [2.755, 3.467, 18.443], [2.565, 0.704, 22.782], [0.283, 6.134, 19.342], [4.314, 8.717, 24.55], [1.217, 9.188, 17.732], [7.811, 3.468, 24.537], [7.817, 0.432, 18.598], [3.97, 9.827, 20.922], [9.566, 2.175, 24.166], [2.564, 8.678, 22.594], [4.311, 3.472, 24.535], [0.816, 10.089, 23.078], [7.679, 4.708, 20.934], [8.648, 2.047, 17.461], [0.853, 10.142, 20.975], [5.828, 2.728, 20.474], [2.512, 4.451, 15.766], [7.817, 4.841, 23.068], [0.814, 6.276, 24.595], [6.809, 8.98, 18.75], [4.316, 1.032, 24.595], [6.062, 3.431, 22.58], [6.062, 8.679, 22.595], [7.144, 5.915, 18.156], [8.164, 2.026, 20.076], [0.816, 1.031, 24.596], [0.818, 3.47, 24.535], [6.41, 4.3, 16.161], [2.565, 7.422, 24.174], [9.09, 3.939, 15.884], [7.82, 6.275, 24.598], [9.565, 0.698, 22.787], [6.067, 0.704, 22.784], [0.714, 4.74, 20.962], [0.868, 7.65, 20.596], [1.027, 2.296, 20.369], [2.85, 8.616, 18.795], [9.566, 5.954, 22.78], [9.563, 8.675, 22.593], [4.315, 6.277, 24.594], [5.926, 9.385, 20.419], [7.814, 10.089, 23.08], [6.065, 2.179, 24.165], [0.51, 7.289, 17.799], [2.373, 0.768, 20.154], [7.896, 9.825, 20.972], [9.592, 4.462, 18.871], [2.566, 2.18, 24.164], [8.92, 7.121, 20.026], [2.564, 5.956, 22.779], [2.484, 5.952, 19.604], [0.367, 1.877, 15.809], [9.725, 8.947, 20.478], [7.815, 1.03, 24.6], [9.567, 7.422, 24.174], [0.815, 8.717, 24.55], [6.067, 7.424, 24.175], [4.486, 4.535, 20.937], [7.81, 8.716, 24.551], [5.176, 7.383, 20.266], [5.211, 6.942, 15.5], [2.017, 9.253, 16.048], [4.28, 5.419, 17.469], [2.347, 2.49, 16.535], [0.431, 5.347, 14.401], [3.756, 4.928, 13.615], [9.969, 8.842, 13.02], [6.996, 5.989, 14.927], [6.006, 0.785, 19.642], [9.868, 10.128, 10.548], [8.407, 1.484, 14.892], [9.667, 9.895, 18.672], [9.041, 7.032, 14.954], [4.742, 9.136, 16.521], [7.634, 3.284, 11.306], [7.958, 9.371, 14.685], [1.357, 10.426, 13.88]]}, "structure_after_r2SCAN": {"cell_angstrom": [10.5, 10.5, 30.0], "elements": "O Si O O O O Si O O O Si O O O Si O O Si O Si O Si O O O Si O Si Si O Si Si O O O O Si O O O O O Si O O O O O Si Si Si Si O O O O O O O O Si O O Si Si Si O O Si O Si O O Hf O Hf Hf Hf Hf O Hf O Hf Hf O O Hf O Hf O Hf O Hf O O Hf O O O Hf O Hf O O O O O O O O O O Hf O O O O O O O O O O O Hf Hf Hf O Hf O O Hf O O O O Hf O Hf O Hf O O O O O Ba Tb Ba Ba O Tb O Ba O O O Ba O O Ba", "tags": "01010000100110100100010101110100001000111101111011010101101111101001001111221122122112121211222211111221222112212122211112221221111212111222212111111111111111111", "positions_angstrom": [[2.121, 7.28, 5.4], [6.879, 9.377, 9.808], [10.264, 1.556, 8.135], [6.521, 3.163, 18.636], [2.691, 8.242, 7.89], [8.355, 8.876, 6.955], [4.831, 10.38, 6.284], [0.05, 10.174, 6.175], [5.598, 2.312, 12.811], [6.27, 8.581, 8.523], [0.687, 0.964, 6.912], [4.117, 0.183, 12.625], [1.328, 2.629, 10.16], [10.127, 7.461, 5.771], [9.718, 1.987, 15.863], [0.096, 8.623, 8.187], [5.405, 4.219, 6.55], [5.019, 5.591, 10.332], [1.073, 3.748, 7.74], [0.381, 2.865, 8.894], [3.674, 9.359, 5.706], [8.991, 4.102, 10.883], [3.021, 3.514, 5.877], [7.917, 8.243, 10.493], [0.8, 4.905, 5.416], [8.963, 8.041, 13.805], [7.734, 7.317, 12.912], [6.337, 3.545, 12.062], [0.868, 6.426, 5.984], [5.193, 4.127, 11.018], [1.425, 3.586, 6.165], [3.498, 0.993, 8.507], [4.831, 1.484, 5.81], [4.603, 10.494, 7.876], [7.754, 0.148, 9.599], [6.742, 6.724, 6.793], [9.913, 8.779, 6.725], [4.023, 2.496, 8.109], [3.456, 0.622, 10.077], [3.554, 6.185, 10.628], [4.043, 1.328, 14.934], [8.563, 5.679, 10.926], [6.857, 8.356, 7.037], [2.087, 6.835, 12.713], [2.455, 0.243, 18.174], [9.559, 3.685, 9.424], [6.042, 6.583, 11.077], [1.055, 6.288, 7.603], [2.494, 7.265, 11.255], [7.593, 6.912, 11.351], [1.317, 7.613, 8.493], [7.624, 0.062, 15.118], [0.813, 2.128, 5.762], [3.077, 8.806, 11.251], [2.126, 0.716, 7.654], [6.603, 4.682, 13.143], [0.532, 1.275, 12.206], [6.137, 9.443, 6.041], [6.277, 0.201, 14.211], [1.322, 7.386, 10.083], [4.111, 10.045, 11.127], [10.187, 3.822, 11.941], [2.123, 3.44, 12.701], [5.452, 5.758, 7.164], [5.005, 1.083, 13.682], [3.242, 7.932, 6.372], [4.287, 6.706, 6.557], [5.59, 9.576, 10.788], [4.372, 2.923, 6.566], [5.309, 5.519, 8.77], [1.005, 2.748, 11.825], [7.202, 0.052, 16.683], [4.284, 1.782, 20.441], [8.078, 3.71, 17.463], [2.982, 3.112, 22.462], [4.733, 4.526, 22.948], [3.037, 3.608, 20.237], [10.105, 2.919, 20.34], [4.732, 9.773, 22.962], [6.487, 5.638, 22.668], [7.482, 6.074, 19.836], [9.981, 3.108, 22.466], [1.232, 4.523, 22.948], [3.381, 7.418, 20.36], [3.157, 3.124, 18.384], [2.982, 0.386, 22.666], [0.696, 5.827, 19.207], [4.731, 8.399, 24.433], [1.594, 8.863, 17.636], [8.228, 3.15, 24.421], [8.2, 0.136, 18.491], [4.365, 9.497, 20.784], [9.983, 1.857, 24.05], [2.982, 8.36, 22.478], [4.729, 3.154, 24.419], [1.233, 9.771, 22.962], [8.12, 4.431, 20.811], [9.069, 1.714, 17.375], [1.27, 9.832, 20.864], [6.236, 2.418, 20.369], [2.85, 4.187, 15.728], [8.234, 4.524, 22.951], [1.232, 5.958, 24.479], [7.228, 8.664, 18.632], [4.733, 0.715, 24.478], [6.479, 3.113, 22.464], [6.48, 8.361, 22.478], [7.583, 5.62, 18.019], [8.561, 1.73, 19.984], [1.233, 0.713, 24.48], [1.235, 3.152, 24.419], [6.815, 3.998, 16.062], [2.983, 7.104, 24.057], [9.497, 3.595, 15.802], [8.238, 5.957, 24.482], [9.982, 0.38, 22.67], [6.484, 0.386, 22.668], [1.107, 4.448, 20.85], [1.293, 7.376, 20.421], [1.422, 1.997, 20.278], [3.283, 8.243, 18.607], [9.984, 5.636, 22.664], [9.98, 8.357, 22.477], [4.732, 5.959, 24.477], [6.333, 9.072, 20.297], [8.231, 9.771, 22.964], [6.483, 1.861, 24.049], [0.902, 6.95, 17.646], [2.777, 0.484, 20.067], [8.307, 9.506, 20.856], [10.012, 4.154, 18.742], [2.983, 1.862, 24.047], [9.353, 6.818, 19.889], [2.981, 5.638, 22.663], [2.895, 5.629, 19.498], [0.727, 1.492, 15.701], [10.135, 8.645, 20.366], [8.233, 0.712, 24.483], [9.984, 7.104, 24.057], [1.233, 8.399, 24.433], [6.484, 7.107, 24.059], [4.905, 4.228, 20.823], [8.228, 8.398, 24.435], [5.592, 7.072, 20.13], [5.439, 6.662, 15.441], [2.338, 8.963, 15.937], [4.657, 5.079, 17.41], [2.681, 2.195, 16.456], [0.703, 5.108, 14.429], [3.937, 5.032, 13.585], [10.023, 8.773, 12.89], [7.268, 5.768, 14.883], [6.413, 0.468, 19.547], [9.948, 10.125, 10.58], [8.748, 1.182, 14.805], [10.061, 9.581, 18.557], [9.324, 6.793, 14.761], [5.025, 8.912, 16.425], [7.687, 3.189, 11.243], [8.163, 9.079, 14.793], [1.59, 10.072, 13.768]]}, "notes_on_the_results": {"known_limit": "Where our DFT code holds a lanthanide's 4f shell in the core, it uses pslibrary's PAW files with an added f projector. That projector was set by agreement with VASP, so a repeat in VASP isn't wholly independent. "}, "run_times": ["melt and quench of 2 cells with the learned potential PET-MAD, 64 runs (161 atoms): 2,252 to 5,806 s each on 4 vCPUs (AMD EPYC, Intel Xeon).", "r²SCAN relaxation in our DFT code, 127 runs (161 atoms): 147 to 1,047 s each on 16 vCPUs (AMD EPYC, Intel Xeon).", "HSE06 single point in our DFT code, 4 runs (161 atoms): 501 to 868 s each on 16 vCPUs (AMD EPYC, Intel Xeon)."]}